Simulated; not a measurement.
{"formula": "Tl2SnTe3", "space_group": "Pnma", "property": "relaxed structure and formation energy", "method": {"name": "r²SCAN+rVV10", "program": "our DFT code"}, "notes": ["A learned potential took the relaxation's first steps, and DFT finished it. No distortion of lower symmetry was looked for, except any that an order of spins or orbitals brings, so the crystal may be unstable against one.", "The values with spin–orbit coupling rest on a further run, with no atom moved. All the others leave it out. In our tests on six compounds, our DFT code and VASP differed by 0.01 eV per atom on average in the coupling's effect on the formation energy.", "The hull is built from a list of measured and predicted phases of these elements, in the same method. Most of those were relaxed by a learned potential and then loosely by DFT, which in a few left the potential's cell as it was.", "Without spin–orbit coupling, which lowers free atoms of Tl, Pb, Bi and Po, the cohesive energy is too high.", "A label such as Tl1 counts that element's sites, in the structure's order.", "The formation energy is relative to hcp Tl, grey Sn and trigonal Te.", "Without spin–orbit coupling, a narrow gap in r²SCAN+rVV10 of a compound of Sb, Te, Hg or Tl can be too wide as well as too narrow.", "With spin–orbit coupling a gap in r²SCAN+rVV10 is usually too narrow, so it needn't be nearer the real one than the gap without."], "caution": "Some of these results are doubtful; see the notes after them.", "structure": {"cell": {"a": 8.497, "b": 22.323, "c": 8.564}, "sites": [["Tl", "8d", 0.221, 0.1694, 0.0065], ["Tl", "8d", 0.2409, 0.0135, 0.9819], ["Sn", "8d", 0.2191, 0.1641, 0.5026], ["Te", "4c", 0.046, 0.25, 0.6738], ["Te", "4c", 0.3908, 0.25, 0.3277], ["Te", "8d", 0.0356, 0.0916, 0.3149], ["Te", "8d", 0.0803, 0.5991, 0.1896]], "relaxed_in": "r²SCAN+rVV10", "before_relaxation": {"source": "a calculated one from the Materials Project", "space_group": "Pnma", "cell": {"a": 8.639, "b": 22.647, "c": 8.797}, "sites": [["Tl", "8d", 0.2006, 0.1683, 0.0116], ["Tl", "8d", 0.2365, 0.0101, 0.9662], ["Sn", "8d", 0.1968, 0.1652, 0.5055], ["Te", "4c", 0.0222, 0.25, 0.6745], ["Te", "4c", 0.3672, 0.25, 0.3295], ["Te", "8d", 0.0202, 0.0903, 0.3207], ["Te", "8d", 0.0977, 0.603, 0.1902]]}}, "values": {"formation_energy_eV_per_atom": -0.316, "energy_above_hull_meV_per_atom": 0, "cohesive_energy_eV_per_atom": 2.93, "band_gap_eV": 0.57, "gap_is_direct": false, "least_direct_gap_eV": 0.86, "density_g_per_cm3": 7.44, "volume_Å3_per_atom": 33.84, "magnetic_order": "none", "formation_energy_with_spin_orbit_eV_per_atom": -0.273, "band_gap_with_spin_orbit_eV": 0.47, "least_direct_gap_with_spin_orbit_eV": 0.74, "dimensions_of_bonding": 3, "is_polar": false, "nearest_neighbours_Å": {"Sn–Te": 2.75, "Tl–Te": 3.34}, "neighbours": {"Tl1": "8 Te at 3.44 to 3.68 Å and 2 Tl at 3.49 and 3.60 Å", "Tl2": "6 Te at 3.34 to 3.77 Å and 1 Tl at 3.49 Å [1 more Te at 4.18 Å]", "Sn": "4 Te at 2.75 to 2.84 Å [SnTe₄ tetrahedron, angles 95 to 114°]", "Te1 and Te2": "2 Sn at 2.83 to 2.84 Å (85° apart) and 4 Tl at 3.59 to 3.68 Å", "Te3 and Te4": "1 Sn at 2.75 to 2.76 Å and 5 Tl at 3.34 to 3.77 Å"}, "shortest_distances_of_other_pairs_Å": {"Sn–Sn": 3.83, "Tl–Sn": 3.98}, "lowest_mixture_of_other_formulas": [{"formula": "Tl4SnTe4", "space_group": "P2_1/c", "share_of_atoms": 0.568, "formation_energy_eV_per_atom": -0.325, "structure_is_by_analogy": true}, {"formula": "Tl2SnTe5", "space_group": "I4/mcm", "share_of_atoms": 0.252, "formation_energy_eV_per_atom": -0.237, "structure_is_from": "the Materials Project"}, {"formula": "TlSn4Te5", "space_group": "R-3m", "share_of_atoms": 0.18, "formation_energy_eV_per_atom": -0.299, "structure_is_from": "OQMD"}], "energy_above_that_mixture_meV_per_atom": -18}, "measured": ["Measured: density 7.6 g/cm³ (orthorhombic, calculated from lattice parameters, X-ray density).", "Measured: density 7.53 g/cm³ (orthorhombic, directly measured)."], "notes_on_the_results": {"notes": ["With a gap as narrow as this crystal's, r²SCAN+rVV10 can put the wrong valley lowest, as it does in Ge.", "Through its 8 Te, Tl1 shares faces with 2 Tl, edges with 4 Tl and 4 Sn, and corners with 12 Tl and 4 Sn. Through its 6 Te, Tl2 shares a face with 1 Tl, edges with 4 Tl and 1 Sn, and corners with 12 Tl (Tl–Te–Tl 109 to 159°) and 4 Sn. Through its 4 Te, Sn shares edges with 5 Tl and 1 Sn, and corners with 8 Tl.", "Learned potentials relaxed some other structures of this formula and put them higher, and DFT didn't calculate them, so one may still be lower. The nearest is in space group C2/m, and is estimated to lie about 30 meV per atom higher.", "The relaxed crystal is itself among the listed phases, one from the Materials Project, and the Materials Project or the COD lists a sample in its space group.", "No moments survive from a start with parallel spins.", "The band gap is indirect, from Γ to a point near k = (0.35, 0, 0.38). The least direct gap lies at Γ. Here k is in the reciprocal axes of the conventional cell.", "Its band edges weren't searched for again with spin–orbit coupling, so its gap with that may be too wide."], "on_the_method": {"known_error": "On compounds with a large volume per atom in our tests, it missed measured formation enthalpies by 0.06 eV per atom and volumes by 1.7% on average. Its competing phases and elements may have used any of our builds. Put on one zero, their energies agreed within 0.13 meV per atom in nine of ten, but about one magnetic run in fifty ended in another state."}}, "run_times": {"relaxation_and_ground_state": ["The learned potential PET-MAD, first guess at the structure, which DFT may not use (48 atoms): 10 s on 4 vCPUs (AMD EPYC).", "Our DFT code, r²SCAN+rVV10 single point (48 atoms, 9 k-points, spin-polarised): 30 s on 16 vCPUs (Intel Xeon).", "Our DFT code, r²SCAN+rVV10 single point (48 atoms, 8 k-points): 28 s on 4 vCPUs (Intel Xeon 6975P-C).", "Our DFT code, r²SCAN+rVV10 relaxation (48 atoms, 12 k-points, 13 steps): 6.4 min on 4 vCPUs (Intel Xeon 6975P-C).", "Our DFT code, r²SCAN+rVV10 relaxation (48 atoms, 36 k-points, 2 steps): 4 s on one H100 GPU.", "Our DFT code, r²SCAN+rVV10 single point with band energies (48 atoms, 18 k-points, bands at 37 k-points): 5 s on one H100 GPU.", "Our DFT code, r²SCAN+rVV10 single point with band energies, 2 runs (48 atoms, 18 k-points): 40 s (bands at 29 k-points) and 54 s (bands at 30 k-points) on 16 vCPUs.", "Our DFT code, r²SCAN+rVV10 single point with band energies (48 atoms, 18 k-points, bands at 10 k-points): 3.1 min on 4 vCPUs (Intel Xeon Platinum 8259CL).", "Our DFT code, r²SCAN+rVV10+SOC single point with band energies (48 atoms, 8 k-points, bands at 12 k-points): 4.2 min on 16 vCPUs (Intel Xeon).", "Together these used 2.4 vCPU-hours and 9 s of an H100."]}}